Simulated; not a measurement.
{"formula": "Sm4GaSbS9", "space_group": "Aea2", "property": "relaxed structure and ground state", "method": {"name": "r²SCAN", "program": "our DFT code", "spin_orbit_shift_from": {"band gap": "r²SCAN+SOC in VASP"}, "in_general": "The crystal is relaxed with density functional theory in our DFT code, a plane-wave PAW code, using r²SCAN, a meta-GGA functional, with spin. DFT starts from a learned potential's guess (PET-MAD or PET-OMat) where that lies near the starting structure, and from the starting structure too where the guess goes far. A few collinear magnetic orders are tried wherever a moment survives, and the relaxation keeps the starting symmetry unless such an order lowers it. All this is at 0 K, for perfectly ordered crystals, without zero-point energy, spin–orbit coupling, a Hubbard U or long-range dispersion forces.", "caveats": ["Sm's empty 4f level may really lie below the conduction band, and narrow the gap.", "Holding 4f in the core leaves false steps in formation energy. Beyond La's own error against measurement, our sesquioxides in plain r²SCAN are bound too weakly by 0.4 eV for each Pr, 0.25 for Nd and 0.1 for Sm, and too strongly by up to 0.1 for Tb to Er and 0.2 for Tm.", "The steps are smaller in alloys. The energy above competing phases mostly cancels these steps. A frozen 4f shell overstates the lanthanides' contraction. In our r²SCAN tests against measured cells, insulators' volumes were typically 2% too large with Pr or Nd and 1 to 2% too small with Dy to Tm, against 0.5% too large with Y, La or Lu.", "Our PAW files hold the 4f electrons of Sm in the core, as those of a trivalent ion, so its 4f moments and levels are left out unless a method treats that shell by name."]}, "notes": ["Sm is calculated as trivalent, with its 4f electrons held in the core, so their moment and levels are left out. Its PAW file is pslibrary's, regenerated by Quantum ESPRESSO 7.5's atomic code with an added f projector that was set by agreement with VASP.", "Holding 4f in the core leaves false steps in formation energy. Beyond La's own error against measurement, our sesquioxides in plain r²SCAN are bound too weakly by 0.4 eV for each Pr, 0.25 for Nd and 0.1 for Sm, and too strongly by up to 0.1 for Tb to Er and 0.2 for Tm. Gd's and Lu's, with 4f in the valence, are 0.15 and 0.2 too weak on that scale. The steps are smaller in alloys. The energy above competing phases mostly cancels these steps. A frozen 4f shell overstates the lanthanides' contraction. In our r²SCAN tests against measured cells, insulators' volumes were typically 2% too large with Pr or Nd and 1 to 2% too small with Dy to Tm, against 0.5% too large with Y, La or Lu. Sm's empty 4f level may really lie below the conduction band, and narrow the gap."], "structure": {"cell": {"a": 13.695, "b": 14.084, "c": 14.335}, "sites": [["Sm", "8b", 0.1, 0.1726, 0], ["Sm", "8b", 0.1042, 0.1105, 0.45], ["Sm", "8b", 0.1836, 0.1663, 0.7178], ["Sm", "8b", 0.1864, 0.391, 0.4904], ["Ga", "8b", 0.0917, 0.3956, 0.2271], ["Sb", "8b", 0.1137, 0.4218, 0.7636], ["S", "4a", 0, 0, 0.0067], ["S", "4a", 0, 0, 0.6375], ["S", "8b", 0.0081, 0.1922, 0.8203], ["S", "8b", 0.0692, 0.2533, 0.5752], ["S", "8b", 0.0806, 0.0927, 0.2533], ["S", "8b", 0.1001, 0.4094, 0.9342], ["S", "8b", 0.1883, 0.303, 0.1328], ["S", "8b", 0.1986, 0.4863, 0.3133], ["S", "8b", 0.2454, 0.2332, 0.3853], ["S", "8b", 0.2473, 0.0581, 0.0702]], "relaxed_in": "r²SCAN", "starting_structure": "a measured one from the Crystallography Open Database", "before_relaxation": {"space_group": "Aea2", "cell": {"a": 13.64, "b": 13.983, "c": 14.166}, "sites": [["Sm", "8b", 0.101, 0.1722, 0], ["Sm", "8b", 0.1038, 0.1119, 0.4441], ["Sm", "8b", 0.1811, 0.1655, 0.7157], ["Sm", "8b", 0.1855, 0.391, 0.4881], ["Ga", "8b", 0.0925, 0.395, 0.2263], ["Sb", "8b", 0.1131, 0.421, 0.7585], ["S", "4a", 0, 0, 0.0058], ["S", "4a", 0, 0, 0.6374], ["S", "8b", 0.0054, 0.195, 0.8206], ["S", "8b", 0.068, 0.2527, 0.5737], ["S", "8b", 0.0819, 0.0933, 0.2454], ["S", "8b", 0.0998, 0.4109, 0.9306], ["S", "8b", 0.1901, 0.3033, 0.1315], ["S", "8b", 0.1982, 0.4878, 0.3125], ["S", "8b", 0.2464, 0.2344, 0.3826], ["S", "8b", 0.2498, 0.0571, 0.0682]]}}, "values": {"volume_Å3_per_atom": 23.04, "density_g_per_cm3": 5.2, "band_gap_eV": 2.57, "least_direct_gap_eV": 2.61, "band_gap_with_spin_orbit_eV": 2.52, "magnetic_order_without_4f_moments": "none"}, "measured": ["Measured at an unlisted temperature: a = 13.640 Å, b = 13.983 Å and c = 14.166 Å (Chen et al., Journal of the American Chemical Society, 2011; COD 4105840). The relaxed volume is 2.3% larger. In the measured cell, the relaxed fractional coordinates put every atom within 0.08 Å of its measured place."], "notes_on_the_results": {"notes": ["Relaxed Sm₄GaSbS₉: space group Aea2, 60 atoms in the primitive cell, 23.04 Å³ per atom, 5.20 g/cm³", "Neighbours: Sm1 has 7 S (6 at 2.76 to 2.91 and 1 at 3.47 Å) [1 more S at 3.81 Å]. Sm2 has 7 S (6 at 2.74 to 2.85 and 1 at 3.42 Å) [2 more S at 3.68 to 3.77 Å]. Sm3 has 8 S (6 at 2.76 to 2.89 and 2 at 3.43 to 3.62 Å). Sm4 has 7 S at 2.75 to 3.04 Å [1 more S at 3.80 Å]. Ga has 4 S (1 at 2.28, 2 at 2.30 and 1 at 2.32 Å) [GaS₄ tetrahedron, angles 105 to 113°]. Sb has 4 S at 2.45 to 2.82 Å [SbS₄, all to one side, with angles of 81 to 161°]. S1 has 4 Sm (2 at 2.79 and 2 at 2.99 Å). S2 has 2 Ga at 2.32 Å (113° apart) and 4 Sm (2 at 3.42 and 2 at 3.62 Å). S3 has 1 Ga at 2.28 Å and 2 Sm at 2.84 and 2.88 Å. S4, S9 and S10 have 4 Sm at 2.74 to 2.85 Å. S5 has 2 Sb at 2.45 and 2.67 Å and 2 Sm at 2.85 and 3.43 Å. S6 has 1 Sb at 2.46 Å and 4 Sm (3 at 2.82 to 3.04 and 1 at 3.47 Å). S7 has 1 Ga at 2.30 Å and 3 Sm (1 at 2.88, 1 at 2.91 and 1 at 2.94 Å). S8 has 1 Ga at 2.30 Å, 1 Sb at 2.82 Å and 2 Sm at 2.88 and 2.89 Å. The shortest Sm–Sb distance is 3.77 Å, Sb–Sb 3.81 Å, Ga–Ga 3.87 Å and Sm–Ga 3.87 Å.", "Formation energy: −1.812 eV per atom, from rhombohedral Sm (space group R-3m), α-Ga (space group Cmce), rhombohedral Sb (space group R-3m) and orthorhombic S₈ (space group Fddd).", "Magnetism: no moments survive from a start with parallel spins. Sm's 4f moment is left out, since its 4f electrons are held in the core.", "Band gap (r²SCAN): 2.57 eV, indirect, from a point near k = (0.33, 0, 0) to the zone-boundary point k = (0, 0, 1). The least direct gap is 2.61 eV, at the zone-boundary point k = (0, 0, 1). Here k is in the reciprocal axes of the conventional cell.", "Band gap in VASP's r²SCAN, with spin–orbit coupling: 2.52 eV, against 2.57 eV without it. The same change would take the gap in our DFT code's r²SCAN to 2.52 eV, and its least direct gap to 2.55.", "In VASP's r²SCAN the coupling raises the formation energy by 0.007 eV per atom, which would take the value in our DFT code's r²SCAN to −1.805."]}, "run_times": {"this_calculation": ["The learned potential PET-OMat, first guess at the structure, which DFT may not use (60 atoms): 10 s on 4 vCPUs (AMD EPYC).", "Our DFT code, r²SCAN single point, 2 runs (60 atoms): 49 s (32 k-points) and 50 s (8 k-points, spin-polarised) on 16 vCPUs.", "Our DFT code, r²SCAN relaxation (60 atoms, 8 k-points, 7 steps): 64 s on 16 vCPUs (AMD EPYC).", "Our DFT code, r²SCAN single point with band energies, 4 runs (60 atoms, 8 k-points): from 81 s (bands at 8 k-points) to 3.2 min (bands at 27 k-points) on 16 vCPUs, summing to 8.9 min."]}}